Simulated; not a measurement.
{"formula": "Ca3In", "space_group": "P6_3/mmc", "property": "Bader charges", "method": {"name": "r²SCAN, with Bader's analysis of the density", "program": "our DFT code", "known_error": "In our tests on over 100 crystals, our DFT code's and VASP's mean charges of an element differed by 0.01 e in the median, and by about 0.3 e at most, in perchlorates, where our DFT code's match a calculation with all the electrons."}, "notes": ["A Bader charge is not an oxidation state: in a salt it's usually smaller, and in an alloy it also counts how the atoms share the space.", "Our own script averages the atoms' charges, and gives any maximum of the density on a bond between two like atoms of a non-metal or metalloid to those atoms.", "Electrons between the atoms, as in an electride, count as an atom's unless the density has a maximum there."], "caution": "Some of these results are doubtful; see the notes after them.", "structure": {"cell": {"a": 7.362, "c": 5.606}, "sites": [["Ca", "6h", 0.824, 0.648, 0.25], ["In", "2c", "1/3", "2/3", 0.25]], "relaxed_in": "r²SCAN", "starting_structure": "a calculated one from the Alexandria database"}, "values": {"mean_charges_e": {"Ca": null, "In": -2.88}, "mean_basin_volumes_Å3": {"Ca": 19.3, "In": 64.7}, "electrons_outside_the_atoms_per_formula_unit": null}, "ground_state": {"method": "r²SCAN", "program": "our DFT code", "energy_above_hull_meV_per_atom": 64, "magnetic_order": "none"}, "notes_on_the_results": {"notes": ["The density has maxima away from the nuclei, whose 0.55 electrons per formula unit belong to no atom.", "Some are so faint that a small change of the density could remove them. Ca has +1.14 e with them and about +0.96 without, so its charge is not settled.", "The basins leave out 7% of the cell, where the density is under 0.001 electrons per bohr³ or belongs to no atom.", "The remaining notes are on the crystal's structure and ground state.", "Another structure of this formula, one from Alexandria in space group P6_3/mmc too but with its atoms arranged differently, lies 34 meV per atom below the crystal."]}, "run_times": {"this_property": ["Our DFT code, r²SCAN single point with Bader charges (8 atoms, 441 k-points): 19 s on 4 vCPUs (Intel Xeon)."]}}